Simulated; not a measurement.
{"series": "Exchange of hydroxide, oxide or water for C₆H₆O₂, to give M(V) with 2 × catecholate, at a net charge of 0", "what_changes": "the element M", "about": "These values are gathered from the members' own records, and the series may have further members that aren't given here. A pair of members is compared in the methods that have both. The methods disagree on it if two put it in opposite orders, each by more than any stated margin, and it's otherwise too close to tell if one is within that margin. Signs are counted likewise. A percentage is null where the mean size is within the margin. Agreement between methods doesn't show that they're right.", "quantities": [{"quantity": "log₁₀ K of exchange, with 12 outer waters", "methods_and_checks": ["Single points in def2-TZVPD and SMD water, with any CCSD(T) in a local approximation (DLPNO) and near its basis limit, on B3LYP-D4's structures and vibrations of the lowest forms that a learned potential proposed, at 25 °C. Any CCSD(T) has ωB97M-V's outer waters. All methods share their arrangements, which scatter by about 6 kJ/mol a solute, so small differences between members may be chance. We found too few measured constants of this sort to check it. As a rough guide, this is the check of our binding constants. Against 553 binding constants that were measured, or follow from measured constants, ωB97M-V's values with 12 outer waters were 2.5 powers of ten off on average (50% of their mean size), with a mean error of +1.8."], "members": [{"member": "Nb", "note": "[NbO(C₆H₅O₂)(OH)₂(H₂O)] + C₆H₆O₂ ⇌ [Nb(C₆H₄O₂)(C₆H₅O₂)(OH)₂(H₂O)] + H₂O.", "ωB97M-V": 1.1, "PBE0-D3(BJ)": 2.6, "r²SCAN-D4": 2.7}, {"member": "Ta", "note": "[Ta(C₆H₄O₂)(OH)₃(H₂O)] + C₆H₆O₂ ⇌ [Ta(C₆H₄O₂)₂(OH)(H₂O)₂] + H₂O.", "ωB97M-V": 3.1, "PBE0-D3(BJ)": 2.4, "r²SCAN-D4": 2.2}], "agreement": {"margin": 0.5, "all methods": {"on_each_member's_sign": {"agree": 2, "disagree": 0}, "on_each_pair's_order": {"agree": 0, "disagree": 0, "too_close_to_tell": 1}}, "PBE0-D3(BJ) against ωB97M-V": {"on_each_member's_sign": {"agree": 2, "disagree": 0}, "on_each_pair's_order": {"agree": 0, "disagree": 0, "too_close_to_tell": 1}, "mean_difference": 0.4, "mean_absolute_difference_as_percent_of_the_mean_size": 52.4, "mean_absolute_difference_in_changes_between_members_as_percent_of_their_mean_size": 110.0}, "r²SCAN-D4 against ωB97M-V": {"on_each_member's_sign": {"agree": 2, "disagree": 0}, "on_each_pair's_order": {"agree": 0, "disagree": 0, "too_close_to_tell": 1}, "mean_difference": 0.35, "mean_absolute_difference_as_percent_of_the_mean_size": 59.5, "mean_absolute_difference_in_changes_between_members_as_percent_of_their_mean_size": 125.0}}}, {"quantity": "log₁₀ K of exchange, with no outer waters", "methods_and_checks": ["Single points in def2-TZVPD and SMD water, with any CCSD(T) in a local approximation (DLPNO) and near its basis limit, on B3LYP-D4's structures and vibrations of the lowest forms that a learned potential proposed, at 25 °C. Each species' form was chosen by ωB97M-V, allowing for outer waters, and so needn't be its lowest without them, or in another method. We found too few measured constants of this sort to check it. As a rough guide, this is the check of our binding constants. Against 553 binding constants that were measured, or follow from measured constants, ωB97M-V's values with no outer waters were 9.3 powers of ten off on average (185% of their mean size), with a mean error of +9.3."], "members": [{"member": "Nb", "note": "[NbO(C₆H₅O₂)(OH)₂(H₂O)] + C₆H₆O₂ ⇌ [Nb(C₆H₄O₂)(C₆H₅O₂)(OH)₂(H₂O)] + H₂O.", "ωB97M-V": 1.1, "PBE0-D3(BJ)": 2.5, "r²SCAN-D4": 3.6, "LC-ωPBE-D3(BJ)": 0.8}, {"member": "Ta", "note": "[Ta(C₆H₄O₂)(OH)₃(H₂O)] + C₆H₆O₂ ⇌ [Ta(C₆H₄O₂)₂(OH)(H₂O)₂] + H₂O.", "ωB97M-V": -1.1, "PBE0-D3(BJ)": -1.4, "r²SCAN-D4": -0.7, "LC-ωPBE-D3(BJ)": -1.6}], "agreement": {"margin": 0.5, "all methods": {"on_each_member's_sign": {"agree": 2, "disagree": 0}, "on_each_pair's_order": {"agree": 1, "disagree": 0}}, "PBE0-D3(BJ) against ωB97M-V": {"on_each_member's_sign": {"agree": 2, "disagree": 0}, "on_each_pair's_order": {"agree": 1, "disagree": 0}, "mean_difference": 0.55, "mean_absolute_difference_as_percent_of_the_mean_size": 77.3, "mean_absolute_difference_in_changes_between_members_as_percent_of_their_mean_size": 77.3}, "r²SCAN-D4 against ωB97M-V": {"on_each_member's_sign": {"agree": 2, "disagree": 0}, "on_each_pair's_order": {"agree": 1, "disagree": 0}, "mean_difference": 1.45, "mean_absolute_difference_as_percent_of_the_mean_size": 131.8, "mean_absolute_difference_in_changes_between_members_as_percent_of_their_mean_size": 95.5}, "LC-ωPBE-D3(BJ) against ωB97M-V": {"on_each_member's_sign": {"agree": 2, "disagree": 0}, "on_each_pair's_order": {"agree": 1, "disagree": 0}, "mean_difference": -0.4, "mean_absolute_difference_as_percent_of_the_mean_size": 36.4, "mean_absolute_difference_in_changes_between_members_as_percent_of_their_mean_size": 9.1}}}, {"quantity": "the product's shortest bond from the centre to that ligand, in Å", "methods_and_checks": ["B3LYP-D4 in C-PCM water, with no outer waters. Each species' form was chosen by ωB97M-V, allowing for outer waters, and so needn't be its lowest without them, or in another method."], "members": [{"member": "Nb", "note": "In [Nb(C₆H₄O₂)(C₆H₅O₂)(OH)₂(H₂O)].", "B3LYP-D4": 1.924}, {"member": "Ta", "note": "In [Ta(C₆H₄O₂)₂(OH)(H₂O)₂].", "B3LYP-D4": 2.033}]}]}